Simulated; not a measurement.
{"series": "Adatoms on fcc Co(100)", "what_changes": "the adatom", "about": "These values are gathered from the members' own records, and the series may have further members that aren't given here. A pair of members is compared in the methods that have both. The methods disagree on it if two put it in opposite orders, each by more than any stated margin, and it's otherwise too close to tell if one is within that margin. Signs are counted likewise. A percentage is null where the mean size is within the margin. Agreement between methods doesn't show that they're right.", "quantities": [{"quantity": "barrier for hopping, in the easiest direction, in eV", "methods_and_checks": ["Plane-wave PAW in the DFT code. Sites and paths were searched on a learned potential that was corrected to each member's first method, and were converged in every semilocal one, while any hybrid's values are single points. A barrier for hopping is the highest saddle on the lowest route that was found from the adatom's lowest site to a copy of it, less that site's energy. On flat faces, mostly of metals, r²SCAN+rVV10's barriers have a median error of 26% against 87 measurements, which misses our mark of 20%."], "members": [{"member": "H", "RPBE": 0.087, "r²SCAN+rVV10": 0.198}, {"member": "B", "RPBE": 1.662, "r²SCAN+rVV10": 1.416}, {"member": "C", "RPBE": 1.787, "r²SCAN+rVV10": 1.607}, {"member": "N", "RPBE": 1.241, "r²SCAN+rVV10": 1.456}, {"member": "O", "RPBE": 0.555, "r²SCAN+rVV10": 0.915}, {"member": "F", "RPBE": 0.12, "r²SCAN+rVV10": 0.121}, {"member": "Na", "RPBE": 0.053, "r²SCAN+rVV10": 0.053}, {"member": "Mg", "RPBE": 0.219, "r²SCAN+rVV10": 0.263}, {"member": "Al", "note": "Its own record lists a doubt.", "RPBE": 0.441, "r²SCAN+rVV10": 0.457}, {"member": "Si", "note": "Its own record lists a doubt.", "RPBE": 0.762, "r²SCAN+rVV10": 0.784}, {"member": "P", "note": "Its own record lists a doubt.", "RPBE": 1.003, "r²SCAN+rVV10": 1.047}, {"member": "S", "RPBE": 0.798, "r²SCAN+rVV10": 0.975}, {"member": "Cl", "RPBE": 0.081, "r²SCAN+rVV10": 0.104}, {"member": "Ti", "RPBE": 0.37, "r²SCAN+rVV10": 0.275}, {"member": "V", "note": "Its own record lists a doubt.", "RPBE": 0.441, "r²SCAN+rVV10": 0.238}, {"member": "Cr", "note": "Its own record lists a doubt.", "RPBE": 0.27, "r²SCAN+rVV10": 0.18}, {"member": "Fe", "note": "Its own record lists a doubt.", "RPBE": 0.612, "r²SCAN+rVV10": 0.559}, {"member": "Co", "RPBE": 0.682, "r²SCAN+rVV10": 0.597}, {"member": "Ni", "RPBE": 0.549, "r²SCAN+rVV10": 0.561}, {"member": "Cu", "RPBE": 0.389, "r²SCAN+rVV10": 0.443}, {"member": "Zn", "note": "Its own record lists a doubt.", "RPBE": 0.253, "r²SCAN+rVV10": 0.355}, {"member": "Ge", "RPBE": 0.53, "r²SCAN+rVV10": 0.615}, {"member": "Y", "RPBE": 0.171, "r²SCAN+rVV10": 0.067}, {"member": "Zr", "RPBE": 0.361, "r²SCAN+rVV10": 0.263}, {"member": "Nb", "note": "Its own record lists a doubt.", "RPBE": 0.561, "r²SCAN+rVV10": 0.408}, {"member": "Mo", "RPBE": 0.679, "r²SCAN+rVV10": 0.342}, {"member": "Ru", "RPBE": 0.777, "r²SCAN+rVV10": 0.76}, {"member": "Pd", "RPBE": 0.507, "r²SCAN+rVV10": 0.605}, {"member": "Ag", "RPBE": 0.255, "r²SCAN+rVV10": 0.299}, {"member": "In", "note": "Its own record lists a doubt.", "RPBE": 0.175, "r²SCAN+rVV10": 0.26}, {"member": "Sn", "RPBE": 0.336, "r²SCAN+rVV10": 0.41}, {"member": "Sb", "RPBE": 0.57, "r²SCAN+rVV10": 0.636}, {"member": "Hf", "note": "Its own record lists a doubt.", "RPBE": 0.49, "r²SCAN+rVV10": 0.358}, {"member": "Ta", "RPBE": 0.752, "r²SCAN+rVV10": 0.575}, {"member": "Re", "note": "Its own record lists a doubt.", "RPBE": 1.03, "r²SCAN+rVV10": 0.767}, {"member": "Ir", "note": "Its own record lists a doubt.", "RPBE": 1.004, "r²SCAN+rVV10": 1.022}, {"member": "Pt", "RPBE": 0.724, "r²SCAN+rVV10": 0.809}, {"member": "Au", "RPBE": 0.355, "r²SCAN+rVV10": 0.405}, {"member": "Bi", "RPBE": 0.45, "r²SCAN+rVV10": 0.499}], "agreement": {"margin": 0.02, "r²SCAN+rVV10 against RPBE": {"on_each_member's_sign": {"agree": 39, "disagree": 0}, "on_each_pair's_order": {"agree": 628, "disagree": 67, "too_close_to_tell": 46}, "mean_difference": -0.0102, "mean_absolute_difference_as_percent_of_the_mean_size": 18.4, "mean_absolute_difference_in_changes_between_members_as_percent_of_their_mean_size": 36.3}}}, {"quantity": "adsorption energy, in eV", "methods_and_checks": ["Plane-wave PAW in the DFT code. Sites and paths were searched on a learned potential that was corrected to each member's first method, and were converged in every semilocal one, while any hybrid's values are single points. An adsorption energy is from the clean slab and the free atom, and is negative where the atom binds. Against 26 measured adsorption energies of metal atoms, nearly all on metals, r²SCAN+rVV10's median error is 26% (0.53 eV; always guessing the measured median gives 15%), and it binds too strongly in 21. That misses our mark of 10%."], "members": [{"member": "H", "RPBE": -2.547, "r²SCAN+rVV10": -2.798}, {"member": "B", "RPBE": -6.161, "r²SCAN+rVV10": -6.166}, {"member": "C", "RPBE": -7.377, "r²SCAN+rVV10": -7.159}, {"member": "N", "RPBE": -5.6, "r²SCAN+rVV10": -5.61}, {"member": "O", "RPBE": -5.414, "r²SCAN+rVV10": -6.004}, {"member": "F", "RPBE": -4.065, "r²SCAN+rVV10": -4.395}, {"member": "Na", "RPBE": -1.742, "r²SCAN+rVV10": -1.932}, {"member": "Mg", "RPBE": -1.563, "r²SCAN+rVV10": -2.016}, {"member": "Al", "note": "Its own record lists a doubt.", "RPBE": -3.456, "r²SCAN+rVV10": -3.923}, {"member": "Si", "note": "Its own record lists a doubt.", "RPBE": -4.916, "r²SCAN+rVV10": -5.332}, {"member": "P", "note": "Its own record lists a doubt.", "RPBE": -4.915, "r²SCAN+rVV10": -5.285}, {"member": "S", "RPBE": -5.15, "r²SCAN+rVV10": -5.735}, {"member": "Cl", "RPBE": -3.359, "r²SCAN+rVV10": -3.904}, {"member": "Ti", "RPBE": -4.865, "r²SCAN+rVV10": -4.445}, {"member": "V", "note": "Its own record lists a doubt.", "RPBE": -4.059, "r²SCAN+rVV10": -3.677}, {"member": "Cr", "note": "Its own record lists a doubt.", "RPBE": -2.496, "r²SCAN+rVV10": -2.522}, {"member": "Fe", "note": "Its own record lists a doubt.", "RPBE": -3.72, "r²SCAN+rVV10": -3.973}, {"member": "Co", "RPBE": -3.704, "r²SCAN+rVV10": -3.904}, {"member": "Ni", "RPBE": -3.581, "r²SCAN+rVV10": -3.783}, {"member": "Cu", "RPBE": -2.673, "r²SCAN+rVV10": -3.336}, {"member": "Zn", "note": "Its own record lists a doubt.", "RPBE": -1.017, "r²SCAN+rVV10": -1.697}, {"member": "Ga", "note": "Its own record lists a doubt.", "RPBE": -2.923, "r²SCAN+rVV10": -3.546}, {"member": "Ge", "RPBE": -4.211, "r²SCAN+rVV10": -4.778}, {"member": "Y", "RPBE": -4.584, "r²SCAN+rVV10": -4.79}, {"member": "Zr", "RPBE": -5.756, "r²SCAN+rVV10": -5.513}, {"member": "Nb", "note": "Its own record lists a doubt.", "RPBE": -5.378, "r²SCAN+rVV10": -4.924}, {"member": "Mo", "RPBE": -3.62, "r²SCAN+rVV10": -2.984}, {"member": "Ru", "RPBE": -4.66, "r²SCAN+rVV10": -4.99}, {"member": "Pd", "RPBE": -3.202, "r²SCAN+rVV10": -4.06}, {"member": "Ag", "RPBE": -2.038, "r²SCAN+rVV10": -2.735}, {"member": "In", "note": "Its own record lists a doubt.", "RPBE": -2.498, "r²SCAN+rVV10": -3.113}, {"member": "Sn", "RPBE": -3.641, "r²SCAN+rVV10": -4.202}, {"member": "Sb", "RPBE": -3.647, "r²SCAN+rVV10": -4.16}, {"member": "Hf", "note": "Its own record lists a doubt.", "RPBE": -5.745, "r²SCAN+rVV10": -5.888}, {"member": "Ta", "RPBE": -6.225, "r²SCAN+rVV10": -6.082}, {"member": "Re", "note": "Its own record lists a doubt.", "RPBE": -4.314, "r²SCAN+rVV10": -4.419}, {"member": "Ir", "note": "Its own record lists a doubt.", "RPBE": -5.591, "r²SCAN+rVV10": -6.13}, {"member": "Pt", "RPBE": -4.894, "r²SCAN+rVV10": -5.678}, {"member": "Au", "RPBE": -2.819, "r²SCAN+rVV10": -3.727}, {"member": "Bi", "RPBE": -3.273, "r²SCAN+rVV10": -3.67}], "agreement": {"margin": 0.02, "r²SCAN+rVV10 against RPBE": {"on_each_member's_sign": {"agree": 40, "disagree": 0}, "on_each_pair's_order": {"agree": 710, "disagree": 58, "too_close_to_tell": 12}, "mean_difference": -0.29, "mean_absolute_difference_as_percent_of_the_mean_size": 10.3, "mean_absolute_difference_in_changes_between_members_as_percent_of_their_mean_size": 26.3}}}, {"quantity": "barrier for exchange with a surface atom, in eV", "methods_and_checks": ["Plane-wave PAW in the DFT code. Sites and paths were searched on a learned potential that was corrected to each member's first method, and were converged in every semilocal one, while any hybrid's values are single points. In an exchange the adatom takes a surface atom's place, and that atom becomes the adatom. On flat faces, mostly of metals, r²SCAN+rVV10's barriers have a median error of 26% against 87 measurements, which misses our mark of 20%."], "members": [{"member": "Ge", "RPBE": 1.109, "r²SCAN+rVV10": 1.413}, {"member": "Pt", "RPBE": 1.085, "r²SCAN+rVV10": 1.388}], "agreement": {"margin": 0.02, "r²SCAN+rVV10 against RPBE": {"on_each_member's_sign": {"agree": 2, "disagree": 0}, "on_each_pair's_order": {"agree": 1, "disagree": 0}, "mean_difference": 0.303, "mean_absolute_difference_as_percent_of_the_mean_size": 27.7, "mean_absolute_difference_in_changes_between_members_as_percent_of_their_mean_size": 4.2}}}]}